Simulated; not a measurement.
{"formula": "SrZrO3", "space_group": "R-3", "property": "electric field gradients and quadrupole couplings", "method": {"name": "r²SCAN", "program": "dft", "known_error": "In our tests on 74 crystals, 83 quadrupole couplings of various elements lay typically 10% from the measured ones, and within 25% four times in five, though small ones can be far off."}, "notes": ["The gradients are for atoms at rest. Vzz is the tensor's principal value of largest size. A coupling is the size of eQVzz/h, for the isotope's tabulated quadrupole moment Q (Stone, IAEA, INDC(NDS)-0833, 2021).", "The remaining notes are on the crystal's structure and ground state.", "The gap in r²SCAN is typically 20 to 30% too narrow, by our tests."], "values": {"sites": {"Sr": {"Vzz_1e21_V_per_m2": 1.04, "asymmetry": 0.0, "isotope": "87Sr", "quadrupole_coupling_size_MHz": 7.64, "highest_NQR_line_MHz": 1.27}, "Zr": {"Vzz_1e21_V_per_m2": 2.11, "asymmetry": 0.0, "isotope": "91Zr", "quadrupole_coupling_size_MHz": 8.98, "highest_NQR_line_MHz": 2.69}, "O": {"Vzz_1e21_V_per_m2": 1.13, "asymmetry": 0.72, "Vzz_axis": "at 81° to its shortest bond (to Zr)", "isotope": "17O", "quadrupole_coupling_size_MHz": 0.698, "highest_NQR_line_MHz": 0.193}}}, "measured": ["Measured on SrZrO3 (Pnma): field gradient asymmetry 0.62 (for Sr, by nuclear magnetic resonance).", "Measured on SrZrO3 (Pnma): quadrupole coupling 31.2 MHz (for Sr, for ⁸⁷Sr, by nuclear magnetic resonance)."], "structure": {"cell": {"a": 5.689, "c": 16.04}, "sites": [["Sr", "6c", 0, 0, 0.1344], ["Zr", "6c", 0, 0, 0.3471], ["O", "18f", 0.0162, 0.4049, 0.926]], "relaxed_in": "r²SCAN", "starting_structure": "a calculated one from the Open Quantum Materials Database"}, "ground_state": {"method": "r²SCAN", "program": "dft", "energy_above_hull_meV_per_atom": 69, "magnetic_order": "none"}, "notes_on_the_results": {"notes": ["By Löwdin's projections, O's p orbital along the axis of Vzz holds 1.67 electrons, and the two across it 1.66 each on average. These counts move charge from anions to cations, so they compare only between sites with like neighbours, and to about 0.03 electron. In our tests an imbalance of under 0.2 electron followed the gradient poorly.", "The remaining notes are on the crystal's structure and ground state.", "The crystal lies 69 meV per atom above another structure of this formula, a measured one (COD 1528398) in space group Pnma."]}, "run_times": {"this_property": ["r²SCAN single point with electric field gradients (10 atoms, 320 k-points): 9 s on 4 vCPUs (AMD EPYC).", "r²SCAN single point (10 atoms, 320 k-points): 11 s on 4 vCPUs (AMD EPYC).", "Together these used 80 vCPU-seconds."]}}